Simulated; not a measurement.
{"formula": "PbBi4S7", "space_group": "Cm", "property": "Bader charges", "method": {"name": "r²SCAN+rVV10, with Bader's analysis of the density", "program": "our DFT code", "known_error": "In our tests on over 100 crystals, our DFT code's and VASP's mean charges of an element differed by 0.01 e in the median, and by about 0.3 e at most, in perchlorates, where our DFT code's match a calculation with all the electrons."}, "notes": ["Sites are numbered by element in the order of the structure's list, and are given only where an element's atoms differ by 0.05 e or more.", "A Bader charge is not an oxidation state: in a salt it's usually smaller, and in an alloy it also counts how the atoms share the space.", "Our own script averages the atoms' charges, and gives any maximum of the density on a bond between two like atoms of a non-metal or metalloid to those atoms.", "The values leave out spin–orbit coupling.", "The remaining notes are on the crystal's structure and ground state.", "The ground state's two gaps alone don't show whether spin–orbit coupling has inverted the bands.", "Without spin–orbit coupling, the gap in r²SCAN+rVV10 of a compound of Pb, Bi or Po can be far wider than the real one, as it is in PbTe and Bi₂Te₃.", "With spin–orbit coupling a gap in r²SCAN+rVV10 is usually too narrow, unless the bands are inverted, so it needn't be nearer the real one than the gap without."], "caution": "The crystal's structure or ground state is in some doubt; see the notes after the results.", "structure": {"cell": {"a": 13.306, "b": 4.003, "c": 12.08, "beta": 105.25}, "sites": [["Pb", "2a", 0, 0, 0], ["Bi", "2a", 0.222, 0, 0.7751], ["Bi", "2a", 0.3345, 0, 0.2129], ["Bi", "2a", 0.4632, 0, 0.6362], ["Bi", "2a", 0.6427, 0, 0.3686], ["S", "2a", 0.0735, 0, 0.5596], ["S", "2a", 0.2888, 0, 0.4284], ["S", "2a", 0.3529, 0, 0.9938], ["S", "2a", 0.6077, 0, 0.8425], ["S", "2a", 0.6843, 0, 0.1635], ["S", "2a", 0.8628, 0, 0.7359], ["S", "2a", 0.9948, 0, 0.2465]], "relaxed_in": "r²SCAN+rVV10", "starting_structure": "a calculated one from the Materials Project"}, "values": {"mean_charges_e": {"Pb": 1.1, "Bi": 1.38, "S": -0.94}, "charges_of_unlike_sites_e": {"S1": -0.96, "S2": -0.94, "S3": -0.94, "S4": -0.92, "S5": -0.88, "S6": -1.0, "S7": -0.98}, "mean_basin_volumes_Å3": {"Pb": 24.6, "Bi": 22.2, "S": 28.1}}, "ground_state": {"method": "r²SCAN+rVV10", "program": "our DFT code", "energy_above_hull_meV_per_atom": 8, "magnetic_order": "none"}, "notes_on_the_results": {"notes": ["The remaining notes are on the crystal's structure and ground state.", "Learned potentials relaxed some other structures of this formula and put them higher, and DFT didn't calculate them, so one may still be lower."]}, "run_times": {"this_property": ["Our DFT code, r²SCAN+rVV10 single point with Bader charges (12 atoms, 120 k-points): 11 s on 16 vCPUs (AMD EPYC)."]}}